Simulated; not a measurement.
{"formula": "NbFeSb", "space_group": "F-43m", "property": "the elastic constants, and the bulk, shear and Young's moduli", "method": {"name": "small strains, starting from the crystal as relaxed in PBEsol", "program": "our DFT code", "run_in": "PBEsol", "as_run": ["Our DFT code strained the relaxed crystal, in PBEsol."], "in_general": "The cell is strained slightly along each independent direction, its atoms are relaxed, and the elastic constants are read from the stresses, in the ground state's own method and magnetic order. The moduli are Hill's means for a dense polycrystal at 0 K. They say how a perfect crystal gives at first, and nothing of when it yields or breaks. Our DFT code, VASP or ABINIT gives the forces and stresses, and our own scripts fit the constants to them. Outside our DFT code they also relax the atoms, and they correct VASP's stress for its cutoff."}, "notes": ["Our DFT code strained the relaxed crystal, in PBEsol."], "structure": {"cell": {"a": 5.889}, "sites": [["Nb", "4a", 0, 0, 0], ["Fe", "4c", 0.25, 0.25, 0.25], ["Sb", "4b", 0.5, 0.5, 0.5]], "relaxed_in": "PBEsol", "starting_structure": "a calculated one from the Materials Project"}, "values": {"bulk_modulus_in_GPa": 183, "shear_modulus_in_GPa": 87, "Young's_modulus_in_GPa": 226}, "notes_on_the_results": {"notes": ["Elastic constants in GPa (atoms relaxed under strains of about 1%): C₁₁ = 341, C₁₂ = 105, C₄₄ = 71.2.", "A polycrystal, by Hill's mean: bulk modulus 183 GPa, shear modulus 87.4 GPa, Young's modulus 226 GPa, Poisson's ratio 0.29."]}, "run_times": {"this_calculation": ["Our DFT code, PBEsol relaxation in a fixed cell for the elastic constants, 2 runs (3 atoms, 1,024 k-points, 3 steps): 10 s each on 4 vCPUs (AMD EPYC)."]}}